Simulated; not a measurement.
{"title": "C (second layer) + Si (top layer) → C (top layer) + Si (second layer), on Cl-covered Si(001)-2×1, strained by −3.0% in its plane", "sort": "direct exchange between the top two layers", "process": "epitaxy on Si from the vapour, or its doping, pretreatment or contamination", "equation": "C (second layer) + Si (top layer) → C (top layer) + Si (second layer)", "surface": "Cl-covered Si(001)-2×1, strained by −3.0% in its plane: rows of dimers, eight to a cell. Each dangling bond bears Cl.", "series": [{"series": "direct exchange between the top two layers, as the cover changes (dopant: C; crystal: Si; face: (001)-2×1; strain: strained by −3.0% in its plane)", "what_changes": "the cover", "here": "Cl"}, {"series": "direct exchange between the top two layers, as the strain changes (dopant: C; crystal: Si; face: (001)-2×1; cover: Cl)", "what_changes": "the strain", "here": "strained by −3.0% in its plane"}, {"series": "direct exchange between the top two layers, as the dopant changes (crystal: Si; face: (001)-2×1; cover: Cl; strain: strained by −3.0% in its plane)", "what_changes": "the dopant", "here": "C"}], "method": {"slab": "The slab has 7 atomic layers, and was built, before its strain, at the bulk's r²SCAN+rVV10 lattice constants. Its lowest two layers are held, as is the underside's ending of H. The top's reconstruction and cover were chosen, and weren't tested against others. For this record DFT relaxed all but the 64 held atoms of the slab's 160 (Si₁₁₁CH₃₂Cl₁₆), in a periodic cell of 14.91 by 14.91 Å at 90° (2.22 nm²) that is 25 Å high.", "dft": "Plane-wave PAW DFT in our DFT code, with a cutoff of 510 eV (around which the plane waves fade out), the single k-point (0.25, 0.25), Gaussian smearing of 0.02 eV and a dipole correction. Structures were converged on r²SCAN+rVV10's own forces, to 0.03 eV/Å unless a doubt says otherwise, by our optimiser, in which a learned potential only chooses the next point. Each energy is then a single point with a search for lower electronic states, magnetic ones included. The values in HSE06-D3(BJ), rev-vdW-DF2, RPBE and ωB97M-V are such single points on r²SCAN+rVV10's structures, and not those methods' own minima or saddles. RPBE has no dispersion term, so can put a state that dispersion binds, as it does a large adsorbed molecule, far too high.", "search": "Paths were searched with the potential PET-MAD (PET-MAD-S 1.6, learned from r²SCAN without spin), with D3(BJ) added. It relaxed 32 chains of images to 2 given ends, and found 31 paths, repeats included. 3 of the lowest paths were then tried in DFT. The record gives one that runs downhill from the gas if there is one, and otherwise the lowest, preferring those without side reactions. Each saddle has a negative curvature in DFT, and was followed down on both sides. A lower path, or another reaction altogether, may exist.", "zero_point_terms": "They are harmonic, from the vibrations of 8 atoms at and around the reacting bonds, with all the others held. Each is for r²SCAN+rVV10's own states, and needn't suit a method whose value is between others.", "warnings": "The optimiser's points go through the program's interface for dynamics, which can warn of a trajectory's energy whenever the search jumps to an unrelated structure. A real change of electronic state at a given structure shows against its single point, and is then listed as a doubt."}, "known_errors": ["This sort of step hasn't been checked against measurements. Where 17 of our saddles' energies from the gas were set against experiments, mostly for small molecules on silicon and metals, r²SCAN+rVV10 was off by 0.38 eV on average (70% of their mean size), and too low in 16. On the same structures the error was 0.30 eV (55%) in rev-vdW-DF2, 0.28 eV (51%) in RPBE.", "In 94 random steps of this kind, a second search with two to four times the tries found a path more than 0.1 eV lower, or one with no barrier, in 6, where barriers averaged 1.0 eV. Six slower ones hadn't ended, and neither search can find a mechanism that wasn't among its routes.", "On our structures, mostly of non-metals, VASP's single points repeated 133 of r²SCAN+rVV10's barriers to 0.008 eV on average (1% of their mean size), and 159 reaction energies to 0.012 eV (1%). A finer k-mesh moved such values by under 0.01 eV on average (under 1%), and by 0.17 eV at most.", "Energies are electronic ones, extrapolated to no smearing, with no zero-point, thermal or entropy terms and no spin–orbit coupling. They hold for this slab and coverage, and the slab's size wasn't varied for this case."], "reacting_bonds": {"site_and_mechanism": "the two bonded atoms swap places directly, with no adatom or vacancy to help"}, "outcome": "Three saddles were found on the path.", "values": [{"quantity": "barrier", "definition": "The energy of saddle 2 less that of the surface before the step. It's the path's largest rise from a minimum to a later saddle.", "eV": {"r²SCAN+rVV10": 3.7, "HSE06-D3(BJ)": 3.85, "rev-vdW-DF2": 3.45, "RPBE": 3.57}, "agreement": "The slab's 3 methods with dispersion span 0.40 eV, or 11% of r²SCAN+rVV10's value.", "zero_point_term_to_add_eV": {"r²SCAN+rVV10": -0.04}}, {"quantity": "reverse barrier", "definition": "The energy of saddle 2 less that of intermediate 2. It's the largest such rise on the way back from the path's end.", "eV": {"r²SCAN+rVV10": 2.33, "HSE06-D3(BJ)": 2.42, "rev-vdW-DF2": 2.16, "RPBE": 2.21}, "agreement": "The slab's 3 methods with dispersion span 0.26 eV, or 11% of r²SCAN+rVV10's value.", "zero_point_term_to_add_eV": {"r²SCAN+rVV10": -0.04}}, {"quantity": "reaction energy", "definition": "The energy of the path's end less that of the surface before the step. It's negative where the step releases energy. The product is the minimum in which this path ends, and may not be the lowest.", "eV": {"r²SCAN+rVV10": 1.53, "HSE06-D3(BJ)": 1.49, "rev-vdW-DF2": 1.41, "RPBE": 1.38}, "agreement": "The slab's 3 methods with dispersion agree on the sign, and span 0.12 eV, or 8% of r²SCAN+rVV10's value. RPBE, without dispersion, has the same sign as r²SCAN+rVV10.", "zero_point_term_to_add_eV": {"r²SCAN+rVV10": 0.0}}], "rate_constants": {"about": "log₁₀ of rates in s⁻¹ over one saddle at one site, by harmonic transition-state theory. Each takes its method's energies, and r²SCAN+rVV10's quantum vibrations of the atoms that the zero-point terms cover, with those under 50 cm⁻¹ raised to that. The spread is that of the methods with dispersion. It isn't the whole error, since tunnelling, other paths, anharmonic motion and the other atoms' entropy are left out. None is given where a barrier is too low for the theory, or from a molecule that the method binds by under 3kT. They haven't been checked against measurements, and aren't rates of growth or etching.", "tables": [{"of": "From the surface before the step over saddle 2.", "rates": [{"celsius": 400, "log10_per_second": {"r²SCAN+rVV10": -14.1, "HSE06-D3(BJ)": -15.2, "rev-vdW-DF2": -12.2, "RPBE": -13.1}, "spread_in_decades": 3.0}, {"celsius": 600, "log10_per_second": {"r²SCAN+rVV10": -7.7, "HSE06-D3(BJ)": -8.6, "rev-vdW-DF2": -6.3, "RPBE": -7.0}, "spread_in_decades": 2.3}, {"celsius": 800, "log10_per_second": {"r²SCAN+rVV10": -3.7, "HSE06-D3(BJ)": -4.4, "rev-vdW-DF2": -2.6, "RPBE": -3.1}, "spread_in_decades": 1.8}, {"celsius": 1000, "log10_per_second": {"r²SCAN+rVV10": -1.0, "HSE06-D3(BJ)": -1.6, "rev-vdW-DF2": 0.0, "RPBE": -0.5}, "spread_in_decades": 1.6}]}, {"of": "Backwards from intermediate 2 over saddle 2.", "rates": [{"celsius": 400, "log10_per_second": {"r²SCAN+rVV10": -3.8, "HSE06-D3(BJ)": -4.5, "rev-vdW-DF2": -2.6, "RPBE": -2.9}, "spread_in_decades": 1.9}, {"celsius": 600, "log10_per_second": {"r²SCAN+rVV10": 0.2, "HSE06-D3(BJ)": -0.4, "rev-vdW-DF2": 1.1, "RPBE": 0.9}, "spread_in_decades": 1.5}, {"celsius": 800, "log10_per_second": {"r²SCAN+rVV10": 2.7, "HSE06-D3(BJ)": 2.2, "rev-vdW-DF2": 3.5, "RPBE": 3.2}, "spread_in_decades": 1.3}, {"celsius": 1000, "log10_per_second": {"r²SCAN+rVV10": 4.4, "HSE06-D3(BJ)": 4.0, "rev-vdW-DF2": 5.1, "RPBE": 4.9}, "spread_in_decades": 1.1}]}]}, "notes": ["HSE06-D3(BJ)'s values are less sure, since the program warned of saddle 2 (dispersion reference change)."], "states": {"about": "All of these are r²SCAN+rVV10's, unless a key names another method. An atom's number is its place in the cell, and a bonded neighbour is any atom within about 1.3 times the sum of the covalent radii, which at a saddle can be a mere contact. Energies count from the surface before the step, with any arriving gas far away. An imaginary wavenumber is from DFT's curvature along a direction that the optimiser's model gave, so its size is a lower limit. Bader's charges are left out where their basins were doubtful, and on a slab with covalent bonds between like atoms, where their signs can mislead. Löwdin's are on another scale, and are too positive by the electrons that their orbitals miss, as their mean shows. Atoms' moments are Hirshfeld's. A slab's gap and edges are those of the whole thin slab at its k-points, surface states and underside included, so they aren't the material's own. Those points omit Γ, so they can overstate even the slab's gap, and serve only to compare states. The dipole is the whole cell's, and is positive where its positive end is on top.", "in_order": [{"state": "the surface before the step", "is": "a minimum", "energy_eV": 0.0, "bonded_neighbours_Å": {"C23": "Si11 1.94, Si7 1.94, Si39 1.97, Si38 1.97", "Si11": "C23 1.94, Cl159 2.06, Si27 2.34, Si12 2.41"}, "loewdin_charges_e": {"C23": -0.86, "Si11": 0.6, "mean of all atoms": 0.04}, "gap_eV": {"r²SCAN+rVV10": 1.59, "HSE06-D3(BJ)": 2.07}, "band_edges_from_the_vacuum_eV": {"r²SCAN+rVV10": {"highest_filled": -6.15, "lowest_empty": -4.56}, "HSE06-D3(BJ)": {"highest_filled": -6.5, "lowest_empty": -4.43}}, "dipole_e_Å": -1.07}, {"state": "the path's start", "is": "a minimum", "energy_eV": 0.0}, {"state": "saddle 1", "is": "a saddle", "energy_eV": 2.82, "imaginary_wavenumber_per_cm": 173, "bonded_neighbours_Å": {"C23": "Si11 1.81, Si7 1.86, Si39 1.87", "Si11": "C23 1.81, Cl159 2.05, Si27 2.37, Si38 2.45"}, "loewdin_charges_e": {"C23": -0.86, "Si11": 0.68, "mean of all atoms": 0.04}, "moments_muB": {"cell": 0.0, "Si12": -0.47, "C23": 0.29}, "gap_eV": {"r²SCAN+rVV10": 0.69, "HSE06-D3(BJ)": 1.05}, "dipole_e_Å": -1.02, "other_bonds_since_the_reactants": "Si11–Si38 formed, and Si11–Si12 and C23–Si38 parted"}, {"state": "intermediate 1", "is": "a minimum", "energy_eV": 1.42, "other_bonds_since_the_reactants": "Si11–Si38 and Si12–C23 formed, and Si11–Si12 and C23–Si38 parted"}, {"state": "saddle 2", "is": "a saddle", "energy_eV": 3.7, "imaginary_wavenumber_per_cm": 451, "bonded_neighbours_Å": {"C23": "Si11 1.74, Si12 1.87, Si39 1.89", "Si11": "C23 1.74, Cl159 2.04, Si38 2.35, Si7 2.75, Si27 2.88"}, "loewdin_charges_e": {"C23": -0.75, "Si11": 0.75, "mean of all atoms": 0.04}, "gap_eV": {"r²SCAN+rVV10": 0.47, "HSE06-D3(BJ)": 0.8}, "dipole_e_Å": -1.07, "other_bonds_since_the_reactants": "Si11–Si38 and Si12–C23 formed, and Si7–C23, Si11–Si12 and C23–Si38 parted"}, {"state": "intermediate 2", "is": "a minimum", "energy_eV": 1.37, "bonded_neighbours_Å": {"C23": "Si11 1.85, Si12 1.92, Si27 1.97, Si39 2.02", "Si11": "C23 1.85, Cl159 2.07, Si7 2.39, Si38 2.40"}, "loewdin_charges_e": {"C23": -0.87, "Si11": 0.62, "mean of all atoms": 0.04}, "gap_eV": {"r²SCAN+rVV10": 1.48, "HSE06-D3(BJ)": 1.96}, "dipole_e_Å": -1.09, "other_bonds_since_the_reactants": "Si7–Si11, Si11–Si38, Si12–C23 and C23–Si27 formed, and Si7–C23, Si11–Si12, Si11–Si27 and C23–Si38 parted"}, {"state": "saddle 3", "is": "a saddle", "energy_eV": 2.64, "imaginary_wavenumber_per_cm": 252, "bonded_neighbours_Å": {"C23": "Si27 1.86, Si11 1.86, Si12 1.94", "Si11": "C23 1.86, Si38 2.35, Si7 2.39, Si39 2.47, Cl159 2.36"}, "loewdin_charges_e": {"C23": -0.59, "Si11": 0.47, "mean of all atoms": 0.04}, "gap_eV": {"r²SCAN+rVV10": 0.53, "HSE06-D3(BJ)": 0.99}, "dipole_e_Å": -1.1, "other_bonds_since_the_reactants": "Si7–Si11, Si11–Si38, Si11–Si39, Si12–C23 and C23–Si27 formed, and Si7–C23, Si11–Si12, Si11–Si27, C23–Si38 and C23–Si39 parted"}, {"state": "the path's end", "is": "a minimum", "energy_eV": 1.53, "bonded_neighbours_Å": {"C23": "Cl159 1.82, Si27 1.93, Si11 1.93, Si12 2.00", "Si11": "C23 1.93, Si39 2.31, Si38 2.35, Si7 2.37"}, "loewdin_charges_e": {"C23": -0.61, "Si11": 0.32, "mean of all atoms": 0.04}, "gap_eV": {"r²SCAN+rVV10": 1.55, "HSE06-D3(BJ)": 2.04}, "dipole_e_Å": -1.07, "other_bonds_since_the_reactants": "Si7–Si11, Si11–Si38, Si11–Si39, Si12–C23, C23–Si27 and C23–Cl159 formed, and Si7–C23, Si11–Si12, Si11–Si27, Si11–Cl159, C23–Si38 and C23–Si39 parted"}]}, "structures": {"about": "Positions in Å of the reacting groups and the atoms that hold them, with the vacuum along +z. The slab is periodic in its plane, so two bonded atoms may be printed a cell apart. The minima and saddles are r²SCAN+rVV10's.", "the path's start": "Si7 8.00 4.01 14.80; Si11 7.99 7.18 14.80; Si12 10.37 7.40 15.12; C23 7.62 5.59 13.74; Si27 7.51 9.25 13.83; Si38 5.90 5.59 12.77; Si39 9.17 5.59 12.52; Cl159 7.03 7.23 16.62", "saddle 1": "Si7 8.23 3.83 14.99; Si11 7.13 6.85 14.36; Si12 10.61 7.43 15.13; C23 7.98 5.32 13.91; Si27 7.52 9.12 13.82; Si38 5.65 5.76 12.73; Si39 9.27 5.50 12.57; Cl159 6.35 6.95 16.26", "saddle 2": "Si7 8.27 3.87 15.20; Si11 7.10 6.22 14.41; Si12 10.33 7.13 14.91; C23 8.81 6.37 14.12; Si27 7.44 9.04 13.92; Si38 5.60 5.67 12.69; Si39 9.56 5.70 12.52; Cl159 6.25 6.55 16.23", "saddle 3": "Si7 8.15 3.85 15.22; Si11 7.46 5.86 14.13; Si12 10.14 7.47 14.98; C23 8.27 7.51 14.44; Si27 7.61 9.14 13.84; Si38 5.61 5.63 12.69; Si39 9.23 5.58 12.43; Cl159 6.43 6.82 16.01", "the path's end": "Si7 8.12 3.87 15.19; Si11 7.63 5.80 13.90; Si12 10.10 7.46 15.03; C23 8.12 7.46 14.77; Si27 7.63 9.11 13.90; Si38 5.62 5.64 12.67; Si39 9.34 5.57 12.36; Cl159 7.20 7.45 16.35"}, "run_times": ["r²SCAN+rVV10 relaxation in our DFT code, with the learned potential PET-MAD choosing the steps, 4 runs (160 atoms): 89 to 174 s each on 16 vCPUs (AMD EPYC, Intel Xeon).", "r²SCAN+rVV10 single point in our DFT code, with a search for lower electronic states, 18 runs (160 atoms): 129 to 599 s each on 16 vCPUs (AMD EPYC, Intel Xeon).", "search for the step's paths with the learned potential PET-MAD and D3(BJ) (160 atoms): 4,354 s on 16 vCPUs (AMD EPYC).", "r²SCAN+rVV10 search for saddles and their ends in our DFT code, with the learned potential PET-MAD choosing the steps, 2 runs (160 atoms): 2,200 to 6,956 s each on 16 vCPUs (AMD EPYC).", "rev-vdW-DF2 single point in our DFT code, with a search for lower electronic states, 2 runs (160 atoms): 88 to 104 s each on 16 vCPUs (AMD EPYC).", "RPBE single point in our DFT code, with a search for lower electronic states, 2 runs (160 atoms): 90 to 182 s each on 16 vCPUs (AMD EPYC, Intel Xeon).", "HSE06-D3(BJ) single point in our DFT code, with a search for lower electronic states, 2 runs (160 atoms): 24 to 25 s each on one H200.", "rev-vdW-DF2 single points on 4 structures in our DFT code, with a search for lower electronic states (160 atoms): 695 s on 16 vCPUs (AMD EPYC).", "RPBE single points on 4 structures in our DFT code, with a search for lower electronic states (160 atoms): 628 s on 16 vCPUs (AMD EPYC).", "HSE06-D3(BJ) single points on 4 structures in our DFT code, with a search for lower electronic states (160 atoms): 90 s on one H200.", "r²SCAN+rVV10 force constants by finite differences in our DFT code, 6 runs (160 atoms): 434 to 4,142 s each on 16 vCPUs (AMD EPYC).", "ωB97M-V single point in our DFT code, with a search for lower electronic states (160 atoms): 79 s on one H200."]}